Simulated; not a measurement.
{"formula": "HfCo", "space_group": "Pm-3m", "property": "relaxed structure and ground state", "method": {"name": "rev-vdW-DF2", "program": "VASP 6.6.1", "in_general": "The crystal is relaxed with density functional theory in VASP, a plane-wave PAW code, using rev-vdW-DF2, a nonlocal van der Waals functional, with spin. DFT starts from a learned potential's guess (PET-MAD or PET-OMat) where that lies near the starting structure, and from the starting structure too where the guess goes far. A few collinear magnetic orders are tried wherever a moment survives, and the relaxation keeps the starting symmetry unless such an order lowers it. All this is at 0 K, for perfectly ordered crystals, without zero-point energy, spin–orbit coupling or a Hubbard U. VASP gives the energies, forces and stresses, and our own optimiser moves the atoms and the cell, with the stress corrected for the finite cutoff."}, "values": {"volume_Å3_per_atom": 15.25, "density_g_per_cm3": 12.93, "formation_energy_eV_per_atom": -0.404, "band_gap_eV": 0.0, "magnetic_order": "none"}, "structure": {"cell": {"a": 3.124}, "sites": [["Hf", "1a", 0, 0, 0], ["Co", "1b", 0.5, 0.5, 0.5]], "relaxed_in": "rev-vdW-DF2", "starting_structure": "a measured one from the Crystallography Open Database", "before_relaxation": {"space_group": "Pm-3m", "cell": {"a": 3.164}, "sites": [["Hf", "1a", 0, 0, 0], ["Co", "1b", 0.5, 0.5, 0.5]]}}, "measured": ["Measured at an unlisted temperature: a = 3.164 Å (Journal of the Less-Common Metals 64, 277, 1979; COD 1525530). The relaxed volume is 3.7% smaller."], "notes_on_the_results": {"notes": ["Relaxed HfCo: space group Pm-3m, 2 atoms in the primitive cell, 15.25 Å³ per atom, 12.93 g/cm³", "Neighbours: Hf has 8 Co at 2.71 Å and 6 Hf at 3.12 Å. Co has 8 Hf at 2.71 Å and 6 Co at 3.12 Å.", "Formation energy: −0.404 eV per atom, from hcp Hf (space group P6_3/mmc) and ferromagnetic hcp Co (space group P6_3/mmc).", "Magnetism: no moments.", "This is the lowest state found from five collinear starts. On the structure relaxed from parallel spins, rougher runs with fewer k-points give the states these energies in meV per Co, by the share of Co–Co pairs that are opposed: 1/3 at 3.13 Å (0.3 μB on Co), −3.5; parallel (0.8 μB on Co), −1.7; all at 3.13 Å (0.3 μB on Co), −1.7; no moments, 0. With each relaxed and with the full k-points, the lowest of them loses its moments.", "Band gap (rev-vdW-DF2): none, so it is a metal. The density of states at the Fermi level, averaged over about 0.1 eV, is 1.07 per eV per atom."]}, "run_times": {"this_calculation": ["VASP, rev-vdW-DF2 single point, 10 runs (light settings): from 12 s (2 atoms, 1,372 k-points) to 6.1 min (4 atoms, 686 k-points, spin-polarised) on 16 vCPUs, summing to 11 min.", "The learned potential PET-OMat, finite-difference Hessian to precondition DFT's relaxation, 7 runs: from 5 s (2 atoms) to 9 s (4 atoms) on 4 vCPUs (AMD EPYC), summing to 52 s.", "VASP, rev-vdW-DF2 relaxation, 7 runs: from 76 s (2 atoms, 3,456 k-points, 3 steps) to 8.3 min (4 atoms, 1,728 k-points, spin-polarised, 3 steps) on 16 vCPUs, summing to 23 min.", "VASP, rev-vdW-DF2 single point with band energies (2 atoms, 1,458 k-points, bands at 140 k-points): 22 s on 16 vCPUs (Intel Xeon).", "Together these used 9.4 vCPU-hours."]}}